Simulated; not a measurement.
{"formula": "La3SeS2", "space_group": "P-3m1", "property": "Bader charges", "method": {"name": "r²SCAN+rVV10, with Bader's analysis of the density", "program": "our DFT code", "known_error": "In our tests on over 100 crystals, our DFT code's and VASP's mean charges of an element differed by 0.01 e in the median, and by about 0.3 e at most, in perchlorates, where our DFT code's match a calculation with all the electrons."}, "notes": ["A Bader charge is not an oxidation state: in a salt it's usually smaller, and in an alloy it also counts how the atoms share the space.", "Our own script averages the atoms' charges, and gives any maximum of the density on a bond between two like atoms of a non-metal or metalloid to those atoms.", "Electrons between the atoms, as in an electride, count as an atom's unless the density has a maximum there."], "values": {"mean_charges_e": {"La": 1.56, "Se": -1.5, "S": -1.59}, "mean_basin_volumes_Å3": {"La": 22.9, "Se": 32.2, "S": 28.1}}, "structure": {"cell": {"a": 4.202, "c": 10.265}, "sites": [["La", "1a", 0, 0, 0], ["La", "2d", "1/3", "2/3", 0.3214], ["Se", "1b", 0, 0, 0.5], ["S", "2d", "1/3", "2/3", 0.8377]], "relaxed_in": "r²SCAN+rVV10", "starting_structure": "a calculated one from the Open Quantum Materials Database"}, "ground_state": {"method": "r²SCAN+rVV10", "program": "our DFT code", "energy_above_hull_meV_per_atom": 3, "magnetic_order": "none"}, "run_times": {"this_property": ["Our DFT code, r²SCAN+rVV10 single point with Bader charges (6 atoms, 576 k-points): 18 s on 4 vCPUs (AMD EPYC)."]}}